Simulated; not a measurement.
{"material": "amorphous W₅₈Al₂₁Zr₂₁", "family": "amorphous metals", "design": {"base": "W", "second": "Zr", "second_percent": 21, "third": "Al", "third_percent": 21, "fourth": null, "fourth_percent": 0}, "nominal_atomic_percent": {"Al": 21.0, "W": 58.0, "Zr": 21.0}, "method": "One cell of this glass, which learned potentials quenched from the melt and DFT then relaxed. One cell's values scatter about the glass's. So fast a quench leaves more disorder than a real glass has, and the composition may really crystallise or unmix. VASP then calculated the cells in r²SCAN at one k-point, without spin. A cell counts as relaxed if no force is over 0.15 eV/Å. For the moduli, our DFT code relaxed the atoms of this cell further, to a tolerance of 0.01 eV/Å, in r²SCAN at one k-point, at VASP's volume and with spin treated as in VASP. No atom moved by more than 0.02 Å. Our DFT code then relaxed the atoms again under each of six strains, at ±1%. A cell gives no moduli if an atom then moves by over 0.15 Å. One k-point is coarse for a metal, so a finer mesh could move the moduli either way. The moduli are Voigt's averages, an upper bound. Neighbours are counted within the mean of their solid-angle shells, and their means are over the atoms. The mean bond length averages each kind of bond's median. The formation energy is from the elements' crystals and molecules, whose runs had their own cutoff and k-meshes, with no correction.", "check_against_measurements": {"summary": "Against measurements on amorphous metals, this method's mean error, and its root-mean-square error in a change, were: density 3% high and 9% (31 cases); Young's modulus 9% low and 17% (58 cases, and 2 with no value). Over amorphous materials of all sorts, they were 1% high and 2% for 50 bond lengths, and 1% high and 13% for 53 coordination numbers. No formation energy or thermal conductivity was compared. Magnetisations were compared almost only for alloys rich in Fe, Co and Ni. The spins start parallel, so a dilute alloy can keep a moment here and really be no ferromagnet, as Co₄₅Y₅₅ did, with 0.12 T. Moduli for which DFT relaxed the atoms under strain, as here, weren't compared with measurements. In those that were, a learned potential proposed how the atoms shift, which relaxes them less fully, and so gives stiffer values. So this record's method is probably further below measured moduli, on average, than that comparison shows.", "properties": {"density": {"bar": "missed, with an error in a change of 9%, against a bar of 5.5% and 80% for predicting no change", "least_change_taken_as_resolved": "10%"}, "Young's modulus": {"bar": "unchecked", "least_change_taken_as_resolved": "22%"}}}, "atoms_in_the_cell": {"Al": 20, "W": 56, "Zr": 20}, "density_g_per_cm3": 12.446, "youngs_modulus_gpa": 142.15, "mean_coordination": 12.458, "mean_bond_length_angstrom": 2.944, "formation_energy_ev_per_atom": 0.171, "bulk_modulus_gpa": 177.905, "shear_modulus_gpa": 52.0, "failures": [], "structure_from_the_learned_potential": {"cubic_cell_side_angstrom": 11.919, "positions_angstrom": {"Al": [[8.927, 4.69, 6.494], [0.107, 1.443, 1.367], [6.723, 7.44, 9.621], [9.342, 4.823, 1.233], [5.013, 9.645, 10.711], [8.051, 6.447, 11.59], [8.269, 9.168, 4.701], [5.541, 1.645, 6.472], [0.142, 2.099, 6.547], [7.212, 6.853, 5.032], [11.879, 5.487, 7.365], [7.229, 9.247, 0.707], [7.063, 1.701, 4.124], [2.226, 4.351, 8.439], [5.208, 9.165, 8.143], [4.275, 3.034, 0.441], [2.862, 0.204, 9.24], [11.193, 4.296, 5.153], [6.121, 5.866, 2.875], [2.27, 11.704, 4.704]], "W": [[10.295, 9.655, 6.389], [1.942, 4.015, 5.753], [3.995, 5.641, 1.191], [5.925, 9.709, 5.69], [10.295, 3.173, 8.135], [5.62, 7.308, 0.301], [0.495, 9.013, 4.378], [8.663, 0.763, 9.846], [11.857, 4.522, 9.939], [5.175, 3.49, 2.915], [3.123, 8.358, 0.374], [11.656, 3.911, 0.453], [1.069, 6.395, 4.996], [6.932, 11.626, 11.742], [2.581, 6.504, 7.123], [0.299, 8.717, 1.36], [7.73, 9.841, 9.904], [10.914, 1.89, 10.734], [4.817, 10.537, 1.282], [10.403, 0.554, 7.909], [0.989, 2.107, 8.964], [0.394, 11.247, 2.767], [0.194, 11.632, 9.866], [2.693, 9.916, 2.704], [10.72, 6.442, 11.582], [4.105, 2.589, 9.467], [0.78, 1.923, 4.088], [9.663, 8.705, 11.701], [9.873, 0.881, 3.257], [2.295, 7.215, 2.833], [3.828, 5.532, 4.474], [5.854, 1.308, 1.7], [0.368, 8.187, 7.224], [1.381, 6.38, 0.252], [2.486, 4.325, 11.006], [3.769, 2.209, 4.596], [4.494, 4.185, 7.189], [11.219, 11.826, 5.145], [2.815, 1.827, 6.994], [4.333, 0.522, 11.429], [6.942, 5.86, 7.588], [10.846, 3.257, 2.838], [9.524, 2.177, 5.562], [1.94, 1.871, 11.451], [2.956, 0.911, 2.234], [6.245, 4.198, 5.433], [10.012, 10.078, 8.896], [1.135, 6.818, 9.498], [6.493, 2.205, 10.934], [5.032, 7.022, 6.46], [6.783, 4.223, 0.912], [4.094, 11.39, 6.618], [7.77, 8.553, 7.338], [0.019, 9.001, 10.556], [4.85, 11.458, 3.985], [10.304, 9.562, 3.028]], "Zr": [[1.04, 11.113, 7.194], [2.048, 3.968, 2.442], [8.467, 7.37, 2.393], [5.845, 11.919, 8.896], [1.836, 10.996, 0.134], [10.176, 11.231, 0.338], [10.092, 7.077, 5.396], [5.79, 4.791, 10.299], [2.524, 9.311, 9.054], [7.584, 11.074, 2.798], [8.9, 3.996, 10.473], [7.411, 2.777, 8.072], [11.378, 6.249, 2.629], [8.406, 4.301, 3.718], [8.789, 1.994, 0.977], [3.047, 8.873, 5.478], [3.93, 6.67, 9.729], [5.204, 8.415, 3.089], [8.012, 11.631, 6.398], [9.795, 7.068, 8.853]]}}, "structure_relaxed_by_dft": {"cubic_cell_side_angstrom": 11.909, "positions_angstrom": {"Al": [[8.953, 4.691, 6.45], [0.129, 1.372, 1.329], [6.741, 7.417, 9.592], [9.349, 4.789, 1.193], [4.959, 9.659, 10.708], [8.019, 6.37, 11.569], [8.266, 9.168, 4.686], [5.516, 1.689, 6.496], [0.193, 2.068, 6.501], [7.261, 6.826, 5.063], [11.883, 5.48, 7.331], [7.241, 9.272, 0.786], [7.087, 1.713, 4.165], [2.264, 4.426, 8.506], [5.223, 9.173, 8.149], [4.285, 3.068, 0.447], [2.857, 0.203, 9.255], [11.213, 4.325, 5.033], [6.137, 5.897, 2.86], [2.196, 11.703, 4.76]], "W": [[10.273, 9.672, 6.441], [1.957, 4.013, 5.769], [4.034, 5.664, 1.179], [5.923, 9.726, 5.699], [10.334, 3.176, 8.06], [5.652, 7.346, 0.288], [0.47, 8.956, 4.343], [8.697, 0.695, 9.842], [11.777, 4.533, 9.92], [5.195, 3.525, 2.931], [3.179, 8.344, 0.466], [11.699, 3.904, 0.438], [1.084, 6.396, 4.988], [6.909, 11.602, 11.697], [2.587, 6.52, 7.106], [0.324, 8.743, 1.342], [7.696, 9.854, 9.859], [10.922, 1.911, 10.766], [4.812, 10.536, 1.31], [10.412, 0.593, 7.903], [0.999, 2.163, 8.934], [0.362, 11.196, 2.772], [0.177, 11.688, 9.9], [2.67, 9.91, 2.739], [10.705, 6.435, 11.506], [4.101, 2.557, 9.423], [0.761, 1.934, 4.032], [9.574, 8.653, 11.625], [9.862, 0.767, 3.208], [2.281, 7.224, 2.827], [3.858, 5.553, 4.484], [5.794, 1.316, 1.788], [0.352, 8.185, 7.194], [1.381, 6.406, 0.249], [2.419, 4.305, 11.072], [3.785, 2.189, 4.565], [4.47, 4.274, 7.165], [11.201, 11.796, 5.152], [2.821, 1.883, 7.017], [4.353, 0.553, 11.448], [6.873, 5.756, 7.598], [10.782, 3.146, 2.779], [9.588, 2.176, 5.496], [1.96, 1.837, 11.425], [2.924, 0.869, 2.269], [6.265, 4.181, 5.426], [10.046, 10.086, 8.944], [1.108, 6.8, 9.511], [6.485, 2.181, 10.935], [5.041, 7.053, 6.414], [6.783, 4.205, 0.931], [4.078, 11.409, 6.625], [7.793, 8.593, 7.33], [11.863, 8.978, 10.56], [4.761, 11.405, 3.989], [10.236, 9.537, 2.923]], "Zr": [[1.04, 11.097, 7.22], [2.053, 4.006, 2.476], [8.468, 7.331, 2.389], [5.797, 0.016, 8.893], [1.892, 10.962, 0.119], [10.134, 11.161, 0.351], [10.098, 7.097, 5.381], [5.758, 4.765, 10.247], [2.48, 9.296, 9.042], [7.527, 11.118, 2.806], [8.861, 3.929, 10.411], [7.422, 2.752, 8.039], [11.34, 6.243, 2.618], [8.444, 4.35, 3.724], [8.75, 1.938, 0.935], [3.052, 8.848, 5.476], [3.942, 6.707, 9.693], [5.258, 8.435, 3.147], [8.003, 11.598, 6.559], [9.793, 6.985, 8.791]]}}, "run_times": ["tight r²SCAN relaxation in our DFT code, 6 runs (96 to 104 atoms): 22 to 65 s each on 16 vCPUs (AMD EPYC, Intel Xeon).", "r²SCAN relaxations in our DFT code at a strain of each sign, 23 runs (96 to 104 atoms): 40 to 197 s each on 16 vCPUs (AMD EPYC, Intel Xeon)."]}